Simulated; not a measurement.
{"title": "A matched pair for the selective deposition of Ru: Ru(tmm)(CO)₃, with BuPO₃H₂ as the inhibitor, on Ru(0001) and on SiOCH", "precursor": "Ru(tmm)(CO)₃ [tricarbonyl(trimethylenemethane)ruthenium]", "inhibitor": "BuPO₃H₂ [butylphosphonic acid]", "co-reactant": "H₂ [hydrogen]", "series": ["Selective deposition: each precursor, after BuPO₃H₂ [butylphosphonic acid], on two surfaces. The first is bare Ru(0001), and the second is methylated amorphous SiO₂ (a model of SiOCH), with 2.8 Si–CH₃ and 1.4 OH per nm²", "Selective deposition: Ru(tmm)(CO)₃ [tricarbonyl(trimethylenemethane)ruthenium], after each inhibitor, on two surfaces. The first is bare Ru(0001), and the second is methylated amorphous SiO₂ (a model of SiOCH), with 2.8 Si–CH₃ and 1.4 OH per nm²", "Selective deposition: Ru(tmm)(CO)₃ [tricarbonyl(trimethylenemethane)ruthenium], after BuPO₃H₂ [butylphosphonic acid], on two surfaces. The first is bare Ru(0001), and the second is each member in turn"], "method": "Plane-wave PAW DFT, on periodic slabs. Learned potentials quenched any glass and proposed the poses and paths, and r²SCAN+rVV10 refined the lowest, so it gives the structures, bond lengths and charges. The other functionals' energies are single points on those structures, with hybrids only where the slab has a gap. A lower pose or path may exist, and only a few sorts of first reaction were searched. On a layer those were up to three sorts at what is left of the surface, and one attack on the inhibitor.", "known_errors": "Such calculations failed our test of whether they predict a measured selectivity. A kinetic rule, which we fixed beforehand, turned their energies into a call of growth on one surface, on the other, or with no selectivity. It was right for 22 of 50 published cases (44%), where always saying “no selectivity” is right for 25. Of the 25 selective cases it got 6 and had 3 backwards, and it called 9 of the other 25 selective. Where all the functionals agreed it was right for 19 of 38. On 24 further cases it got 11, as does that same guess. This tests the slabs, the energies and that rule together, and says nothing of any one energy's accuracy. The simpler comparisons of rates that are given here weren't tested themselves, and neither they nor the methods' agreement should be read as a forecast of whether or where a film grows. Each surface is one small, ideal patch, which is taken to stay as it is. A rate is that of the most reactive site that was found, however scarce, so a face with few such sites can seem as reactive as one with many. Steps, grain boundaries, dirt, later reactions, the precursor's decomposition in the gas and the growth of nuclei are left out, so a ratio of first steps' rates isn't a film's selectivity. This method's transition states missed our check against measurements: r²SCAN+rVV10 put 18 of 19, mostly of small molecules on silicon and metals, lower against the gas than experiments do, and was off by 0.38 eV on average (76% of their mean size, or 3.7 decades in a rate at 250 °C), and rev-vdW-DF2 by 0.30 eV (59%). A second check judged r²SCAN+rVV10's mean errors by pass marks that we fixed beforehand. Its measurements are mostly of small molecules, and its desorptions mostly of weakly bound ones, near 200 K. The 55 free-energy barriers to desorption from metals were 22% off, mostly too high, which passes, but is no better than guessing one value for all (rev-vdW-DF2 was 30% off, mostly too low, and misses). Without Au and Ag r²SCAN+rVV10's error is 32%, which would miss. The 31 on bare oxides and graphite were 18% off, which passes (rev-vdW-DF2 was 29% off, and misses). The 20 prefactors of desorption were 1.5 decades off, mostly too high, which only just passes, but is no better than guessing one value for all. The 16 free-energy barriers to a first reaction on metals were 26% off, mostly too low, which misses (rev-vdW-DF2 was 26% off, mostly too low, and misses). The 14 free-energy barriers to a layer's decomposition on metals were 51% off, mostly too high, which misses, and is no better than guessing one value for all (rev-vdW-DF2 was 50% off, and misses). The worst was four times too high, in a perfect layer that left its fragments no free site, and 3 more layers gave no value. The 10 chances that a precursor reacts at a collision were 4.2 decades off, too high in 8, which misses, and is no better than guessing one value for all (rev-vdW-DF2 was 4.0 decades off, too high in 8, and misses). About half of those references are our estimates from the dose that saturates a face, whereas the calculation is for its best site. The 12 chances that H₂ or CH₄ reacts at a collision with a metal were 1.6 decades off, too high in 12, which passes (rev-vdW-DF2 was 1.0 decades off, too high in 10, and passes). The 43 full layers' densities were 27% off, which misses. On metals the outcome was right for 42 of 43 molecules that react on heating, and 18 of 27 that leave whole, which misses. Another 5 of its slowest cases hadn't ended. No rate was checked for a precursor of Mo, Ru or Hf, on a native oxide, or for any precursor on a layer. The SiOCH slab may not be in its lowest form. ", "definitions": "Energies are electronic ones, in eV, with no zero-point term. A binding energy, a top and a reaction energy count from the surface and the molecule apart, and are negative where they lie lower. A reaction's top is its highest saddle, or what stands in for one, and its products may lie higher still. Its barrier is that top above the whole molecule's bound state, as it's given. No barrier was searched between that state and the gas or a path's start, so the desorption barrier is taken as the binding's size. A reaction's values are those of the site where its path was followed, and its product may lie lower at another. A table of the fastest reaction's rates takes each method's own fastest at each temperature. But on a layer each reaction's way in from the gas was followed too, and gives the top where it's the harder step. A layer's loss counts from the intact layer, with any co-reactant apart. It's that of one of the better-held molecules, so a weaker one may go sooner, and the last ones later. A method that has no value for it is given r²SCAN+rVV10's in the fates. Those and the uptakes are a freshly dosed layer's, before any co-reactant. A star marks what is bound to the surface, and ·H a molecule or ligand that has taken up a hydrogen.", "rates": {"about": "Rates are by transition-state theory, from each named method's energies on r²SCAN+rVV10's structures, with a value for each temperature. The spread is the range of the methods' logarithms. rev-vdW-DF2 and optB88-vdW are close kin, so their agreement shows little. Gases are ideal, with their translation, rigid rotation, symmetry number and spin. Calculated vibrations are r²SCAN+rVV10's harmonic ones, of the whole molecule and of the surface's light atoms that it engages. A small imaginary one counts as real, and any under 50 cm⁻¹ is raised to that. Estimated vibrations come from a rule of ours, which turns a gas's rigid motions into soft vibrations and is fitted to calculated ones, so their prefactors are only typical ones. On 919 calculated states, most of them outside that fit, it misses the free energy's thermal part by 12% on average (about 13-fold in a rate at 280 °C), and by far more with bulky ligands, so it's shifted to match a like calculated state where there is one. For a bulky precursor that is bonded or reacting on an insulator's layer, that shift instead comes from fits of ours to how tightly its structure is held, made on about 4,000 calculated states. With each face left out in turn, they miss those states' thermal part by 5% on average (about threefold in a rate at 250 °C). They're less sure in the most crowded states, and at a top that is no saddle. On a conductor's layer the same fits are used, and are less sure, since they were made on insulators. They're corrected there by half of their mean miss on the clean face, for that precursor or else for others. Every site is taken to cover 0.2 nm², to match the calculated one, to ignore its neighbours and to trap each molecule that strikes it while it's empty. Desorption follows from that by detailed balance. “At once” marks a constant over kT/h, about 10¹³ s⁻¹, where this theory fails and no spread is given. A reaction's rate is how fast an unreacted site is converted for good, if that were its only reaction. A product can fall back until its by-product leaves, or until a further step uses it up, which is assumed to take a second. Only the time that a site spends unreacted is counted, so a rate can exceed that step's. A layer's group that leaves as a molecule counts as lost only once it's in the gas. An H atom that splits off an arriving molecule on a metal is assumed not to return. The rate includes the wait for a molecule, so it can't exceed the collisions, and methods that all reach that limit may still differ on the barrier. Tunnelling, other conformers and a weakly bound molecule's free gliding are left out, so the spread isn't the whole error. These are single steps on an ideal face, and not rates of growth.", "celsius": [150, 250, 350], "pressures_Pa": {"precursor": 10, "inhibitor": 100, "co-reactant": 100}}, "surfaces": {"Ru(0001)": {"is": "bare Ru(0001)", "work_function_eV": {"r²SCAN+rVV10": 5.15}}, "SiOCH": {"is": "methylated amorphous SiO₂ (a model of SiOCH), with 2.8 Si–CH₃ and 1.4 OH per nm²", "note": "This is one patch of 1.5 nm² of one glass, whose sites differ from each other and from other patches'. It has strained small rings, and hollows about 5 Å deep. Its methyls are all on top, where a real low-k film also has them inside, and often pores.", "slab's_band_edges_from_the_vacuum_eV": {"r²SCAN+rVV10": {"highest_filled": -7.73, "lowest_empty": -1.43}, "HSE06-D3(BJ)": {"highest_filled": -8.57, "lowest_empty": -1.24}}}}, "precursor_on_the_clean_surfaces": {"Ru(0001)": {"doubts": ["Some of these results are doubtful; see the notes after them."], "whole_molecule": {"held_by": "10 bonds between its C and the face's Ru, 3 bonds between its Ru and the face's Ru and 1 bond between its O and the face's Ru", "shortest_distances_Å": {"its C to the face's Ru": 2.0, "its Ru to the face's Ru": 2.66, "its O to the face's Ru": 2.19}, "its_most_stretched_bond": "Ru–C, by 61%", "bader_charge_of_the_bound_molecule_e": -1.39, "binding_energy_eV": {"r²SCAN+rVV10": -4.17, "rev-vdW-DF2": -3.54, "optB88-vdW": -3.2, "spread": "0.97 eV (23%)"}, "vibrations": "calculated", "desorption": {"log10_prefactor_per_second_at_250_C": 18.9, "log10_rate_constant_per_second": {"r²SCAN+rVV10": [-32.3, -22.5, -15.8], "rev-vdW-DF2": [-24.7, -16.3, -10.7], "optB88-vdW": [-20.7, -13.1, -8.0], "spread": [11.6, 9.4, 7.8]}}}, "fastest_reaction_by_r²SCAN+rVV10_at_250_C": {"equation": "Ru(tmm)(CO)₃ → C₇H₅O₃Ru* + H*, by C–H scission", "doubts": ["Its top is the highest structure on the lowest way through all that DFT's search calculated, and may be no true saddle.", "Some of these results are doubtful; see the notes after them."], "sort": "scission of one of its C–H bonds", "lengths_at_its_top_Å": {"C–H, parting": 1.57}, "bader_charge_of_the_gas's_atoms_at_its_end_e": -1.74, "reaction_energy_eV": {"r²SCAN+rVV10": -4.55, "rev-vdW-DF2": -3.88, "optB88-vdW": -3.49, "spread": "1.06 eV (23%)"}, "vibrations": "calculated", "log10_prefactor_per_second_at_250_C": 13.1, "notes_on_the_results": {"doubts": ["An approximate top stands in for its transition state, so its rate is rough."]}}, "other_reactions": [{"equation": "Ru(tmm)(CO)₃ → Ru(tmm)(CO)₂* + CO*", "doubts": ["Some of these results are doubtful; see the notes after them."], "r²SCAN+rVV10": {"reaction_energy_eV": -4.26}, "notes_on_the_results": {"doubts": ["At 250 °C its product mostly falls back.", "Its top has no imaginary vibration among the atoms that were moved, so it's very flat, or needs more of the face to move.", "Its reaction energy is that of a lower form of the product, to which no way was calculated."]}}], "notes_on_the_results": {"doubts": ["The bound molecule has a bond far longer than in the gas (Ru–C, by 61%), so it's only loosely called whole. Its binding, and the barriers that count from it, are those of a molecule that has already opened or partly come apart."]}}, "SiOCH": {"cell": "1.45 nm², 109 atoms before the gas, 1×1 k-points and 540 eV", "whole_molecule": {"held_by": "1 hydrogen bond between its O and the face's H", "shortest_distances_Å": {"its O to the face's H": 2.1}, "bader_charge_of_the_bound_molecule_e": 0.0, "binding_energy_eV": {"r²SCAN+rVV10": -0.62, "rev-vdW-DF2": -0.55, "optB88-vdW": -0.78, "HSE06-D3(BJ)": -0.7, "ωB97M-V": -0.64, "spread": "0.23 eV (37%)"}, "vibrations": "calculated", "desorption": {"log10_prefactor_per_second_at_250_C": 17.4, "log10_rate_constant_per_second": {"r²SCAN+rVV10": [11.4, 12.6, "at once"], "rev-vdW-DF2": [12.3, "at once", "at once"], "optB88-vdW": [9.5, 11.0, 12.0], "HSE06-D3(BJ)": [10.5, 11.8, 12.7], "ωB97M-V": [11.2, 12.4, "at once"], "spread": [2.8, null, null]}}}, "fastest_reaction_by_r²SCAN+rVV10_at_250_C": {"equation": "O–H* + Ru(tmm)(CO)₃ → O–Ru(CO)₃(tmm·H)*", "doubts": ["Some of these results are doubtful; see the notes after them."], "sort": "addition of the face's O–H to its tmm ligand and its Ru", "lengths_at_its_top_Å": {"O–H, parting": 0.99, "H–C, forming": 1.87, "Ru–O, forming": 2.7}, "bader_charge_of_the_gas's_atoms_at_its_end_e": 0.73, "reaction_energy_eV": {"r²SCAN+rVV10": -0.94, "rev-vdW-DF2": -0.77, "optB88-vdW": -1.09, "HSE06-D3(BJ)": -0.95, "ωB97M-V": -1.05, "spread": "0.32 eV (34%)"}, "vibrations": "calculated", "log10_prefactor_per_second_at_250_C": 13.0, "notes_on_the_results": {"doubts": ["By r²SCAN+rVV10 at 250 °C its product mostly falls back, so its rate rests on the assumed further step, and would be higher if that is quicker.", "Its saddle is very loose, or another motion's.", "Its reaction energy is that of a lower form of the product, to which no way was calculated."]}}, "other_reactions": [{"equation": "Ru(tmm)(CO)₃ → Ru(tmm)(CO)₂* + CO", "r²SCAN+rVV10": {"reaction_energy_with_the_by_product_in_the_gas_eV": 1.17}}]}}, "inhibitor_on_the_clean_surfaces": {"Ru(0001)": {"whole_molecule": {"held_by": "1 bond between its O and the face's Ru", "shortest_distances_Å": {"its O to the face's Ru": 2.14}, "bader_charge_of_the_bound_molecule_e": -0.06, "binding_energy_eV": {"r²SCAN+rVV10": -1.78, "rev-vdW-DF2": -1.46, "optB88-vdW": -1.57, "spread": "0.32 eV (18%)"}, "vibrations": "calculated", "desorption": {"log10_prefactor_per_second_at_250_C": 18.9, "log10_rate_constant_per_second": {"r²SCAN+rVV10": [-2.1, 2.0, 4.7], "rev-vdW-DF2": [1.8, 5.1, 7.3], "optB88-vdW": [0.4, 4.0, 6.4], "spread": [3.9, 3.1, 2.6]}}}, "fastest_reaction_by_r²SCAN+rVV10_at_250_C": {"equation": "BuPO₃H₂ → O₂P(OH)Bu* + H*, by O–H scission", "sort": "scission of its O–H bond", "lengths_at_its_top_Å": {"O–H, parting": 1.25}, "bader_charge_of_the_gas's_atoms_at_its_end_e": -0.94, "vibrations": "calculated", "log10_prefactor_per_second_at_250_C": 12.6}, "other_reactions": [{"equation": "BuPO₃H₂ → C₄H₁₀O₃P* + H*, by C–H scission", "doubts": ["Some of these results are doubtful; see the notes after them."], "notes_on_the_results": {"doubts": ["On its path the molecule comes near its periodic image, so the values include that contact.", "Its reaction energy is that of a lower form of the product, to which no way was calculated."]}}]}, "SiOCH": {"cell": "1.45 nm², 109 atoms before the gas, 1×1 k-points and 540 eV", "whole_molecule": {"held_by": "1 hydrogen bond between its O and the face's H and 2 hydrogen bonds between its H and the face's O", "shortest_distances_Å": {"its O to the face's H": 1.67, "its H to the face's O": 1.85}, "bader_charge_of_the_bound_molecule_e": 0.0, "binding_energy_eV": {"r²SCAN+rVV10": -1.29, "rev-vdW-DF2": -1.19, "optB88-vdW": -1.42, "HSE06-D3(BJ)": -1.35, "ωB97M-V": -1.29, "spread": "0.23 eV (18%)"}, "vibrations": "calculated", "desorption": {"log10_prefactor_per_second_at_250_C": 19.5, "log10_rate_constant_per_second": {"r²SCAN+rVV10": [5.1, 7.9, 9.7], "rev-vdW-DF2": [6.4, 8.9, 10.6], "optB88-vdW": [3.6, 6.6, 8.7], "HSE06-D3(BJ)": [4.4, 7.3, 9.3], "ωB97M-V": [5.1, 7.9, 9.7], "spread": [2.8, 2.3, 1.9]}}}, "fastest_reaction_by_r²SCAN+rVV10_at_250_C": {"equation": "OH* + BuPO₃H₂ → O₂P(OH)Bu* + H₂O", "sort": "condensation of its O–H with the face's O–H group", "lengths_at_its_top_Å": {"O–H, parting": 1.62, "Si–O, parting": 2.16, "H–O, forming": 1.0, "Si–O, forming": 1.68}, "reaction_energy_with_the_by_product_in_the_gas_eV": {"r²SCAN+rVV10": -0.32, "rev-vdW-DF2": -0.29, "optB88-vdW": -0.45, "HSE06-D3(BJ)": -0.42, "ωB97M-V": -0.37, "spread": "0.16 eV (50%)"}, "the_same_with_the_product_settled_to_a_lower_form_which_the_rates_do_not_use_eV": {"r²SCAN+rVV10": -0.58, "rev-vdW-DF2": -0.48, "optB88-vdW": -0.74, "HSE06-D3(BJ)": -0.67, "ωB97M-V": -0.69, "spread": "0.26 eV (45%)"}, "desorption_barrier_of_the_by_product_eV": {"r²SCAN+rVV10": 0.53, "rev-vdW-DF2": 0.46, "optB88-vdW": 0.53, "HSE06-D3(BJ)": 0.48, "ωB97M-V": 0.5, "spread": "0.07 eV (13%)"}, "vibrations": "calculated", "log10_prefactor_per_second_at_250_C": 11.7}, "other_reactions": [{"equation": "BuPO₃H₂ → O₂P(OH)Bu* + H*, by O–H scission, opening one of the face's Si–O bonds", "notes_on_the_results": {"doubts": ["At 250 °C its product mostly falls back.", "A path with a saddle 0.29 eV lower was passed over, for its poorer product or its other stages."]}}]}}, "inhibitor_layers": {"Ru(0001)": {"form": "a layer of PC₄H₁₀O₃ from BuPO₃H₂, held by O–Ru bonds (BuPO₃H₂ → PC₄H₁₀O₃* + ½ H₂)", "molecules_in_the_cell": 9, "molecules_per_nm2": 5.7, "height_Å": 8.9, "bonds_to_the_face": {"O–Ru": {"for_each_molecule": 2.3, "mean_Å": 2.16}}, "share_of_the_face_hidden_from_above": 1.0, "widest_opening_from_above_Å": 0.0, "widest_opening_with_one_missing_Å": 2.2, "energy_of_adding_the_first_eV": {"r²SCAN+rVV10": -2.27, "rev-vdW-DF2": -1.89, "optB88-vdW": -2.03, "spread": "0.38 eV (17%)"}, "loss_by_heat": {"equation": "2 PC₄H₁₀O₃* → P₂C₈H₁₈O₅* + H₂O*", "doubts": ["An acid's layer on a metal may also decompose by C–H scission, which wasn't searched, and so may go far sooner than this.", "Some of these results are doubtful; see the notes after them."], "vibrations": "calculated and estimated", "notes_on_the_results": {"doubts": ["By r²SCAN+rVV10 at 250 °C its product mostly falls back, so its rate of crossing is an upper limit on its decomposing by this path.", "Bonds other than its own changed too, and the energies include that.", "In 2 PC₄H₁₀O₃* → P₂C₈H₁₈O₅* + H₂O* nothing was followed to the gas. Its products lie where the path ended, which may be far above their lowest places. So the molecule may decompose nearly as fast as it crosses that top."]}}}, "SiOCH": {"form": "a layer of PC₄H₁₀O₃ from BuPO₃H₂, held by O–Si bonds, in place of some of the face's OH (BuPO₃H₂ + OH* → PC₄H₁₀O₃* + H₂O)", "doubts": ["Some of these results are doubtful; see the notes after them."], "molecules_in_the_cell": 1, "molecules_per_nm2": 0.7, "height_Å": 2.3, "bonds_to_the_face": {"O–Si": {"for_each_molecule": 1.0, "mean_Å": 1.64}}, "share_of_the_face_hidden_from_above": 0.27, "widest_opening_from_above_Å": 8.3, "face's_protons_left_in_the_cell": {"O–H": 1}, "energy_of_adding_the_first_eV": {"r²SCAN+rVV10": -0.58, "rev-vdW-DF2": -0.48, "optB88-vdW": -0.73, "HSE06-D3(BJ)": -0.67, "ωB97M-V": -0.69, "spread": "0.25 eV (43%)"}, "loss_by_H₂": {"equation": "C₄H₁₀O₃P* + H₂ → BuPO₃H₂ + H*", "reaction_energy_with_the_by_product_in_the_gas_eV": {"r²SCAN+rVV10": 1.68, "rev-vdW-DF2": 1.48, "optB88-vdW": 1.78, "HSE06-D3(BJ)": 1.64, "ωB97M-V": 1.73, "spread": "0.30 eV (18%)"}, "vibrations": "calculated", "log10_rate_per_molecule_per_second": {"r²SCAN+rVV10": [-16.1, -12.4, -9.9], "rev-vdW-DF2": [-15.3, -11.8, -9.4], "optB88-vdW": [-17.2, -13.3, -10.7], "HSE06-D3(BJ)": [-16.0, -12.4, -9.9], "ωB97M-V": [-18.9, -14.7, -11.9], "spread": [3.6, 2.9, 2.5]}}, "notes_on_the_results": {"doubts": ["The layer that we call full hides 27% of the face, not counting the face's own groups, and has an opening 8.3 Å wide. Molecules in another form might fill that."]}}}, "precursor_on_a_full_layer": {"Ru(0001)": {"whole_molecule": {"held_by": "no bond or hydrogen bond, going by distances", "shortest_distances_Å": {"its O to an inhibitor's H": 2.52}, "height_of_its_Ru_above_the_undisturbed_layer's_highest_heavy_atom_Å": 2.5, "bader_charge_of_the_bound_molecule_e": -0.01, "binding_energy_eV": {"r²SCAN+rVV10": -0.4, "rev-vdW-DF2": -0.33, "optB88-vdW": -0.53, "spread": "0.20 eV (50%)"}, "vibrations": "estimated", "desorption": {"log10_rate_constant_per_second": {"r²SCAN+rVV10": [12.8, "at once", "at once"], "rev-vdW-DF2": ["at once", "at once", "at once"], "optB88-vdW": [12.5, "at once"]}}}, "notes_on_the_results": {"doubts": ["The search met a form of the layer that lies 0.36 eV below the one that it was given, and its energies count from that."]}}, "SiOCH": {"cell": "1.45 nm², with 125 atoms in the slab and its layer, 1×1 k-points and a cutoff of 540 eV", "whole_molecule": {"held_by": "no bond or hydrogen bond, going by distances", "shortest_distances_Å": {"its H to the face's O": 2.39}, "height_of_its_Ru_above_the_undisturbed_layer's_highest_heavy_atom_Å": 0.7, "bader_charge_of_the_bound_molecule_e": -0.02, "binding_energy_eV": {"r²SCAN+rVV10": -0.6, "rev-vdW-DF2": -0.51, "optB88-vdW": -0.78, "HSE06-D3(BJ)": -0.66, "ωB97M-V": -0.65, "spread": "0.27 eV (45%)"}, "vibrations": "estimated", "desorption": {"log10_prefactor_per_second_at_250_C": 17.6, "log10_rate_constant_per_second": {"r²SCAN+rVV10": [11.7, 12.8, "at once"], "rev-vdW-DF2": [12.8, "at once", "at once"], "optB88-vdW": [9.6, 11.1, 12.2], "HSE06-D3(BJ)": [11.0, 12.2, 13.1], "ωB97M-V": [11.2, 12.4, "at once"], "spread": [3.2, null, null]}}}, "fastest_reaction_by_r²SCAN+rVV10_at_250_C": {"equation": "O–H* + Ru(tmm)(CO)₃ → O–Ru(CO)₃(tmm·H)*", "doubts": ["Some of these results are doubtful; see the notes after them."], "sort": "addition of the face's O–H to its tmm ligand and its Ru", "lengths_at_its_top_Å": {"O–H, parting": 0.98, "H–C, forming": 1.93, "Ru–O, forming": 2.75}, "reaction_energy_eV": {"rev-vdW-DF2": -0.02, "optB88-vdW": -0.38, "HSE06-D3(BJ)": -0.09, "ωB97M-V": -0.22}, "vibrations": "estimated", "log10_prefactor_per_second_at_250_C": 13.0, "notes_on_the_results": {"doubts": ["By r²SCAN+rVV10 at 250 °C its product mostly falls back, so its rate rests on the assumed further step, and would be higher if that is quicker."]}}, "other_reactions": [{"equation": "Ru(tmm)(CO)₃ → Ru(tmm)(CO)₂* + CO", "r²SCAN+rVV10": {"reaction_energy_with_the_by_product_in_the_gas_eV": 1.39}}, {"equation": "[C₄H₁₀O₃P]* + Ru(tmm)(CO)₃ → [C₄H₁₀O₃P]Ru(tmm)(CO)₂* + CO, where the inhibitor's group is in square brackets", "doubts": ["Some of these results are doubtful; see the notes after them."], "r²SCAN+rVV10": {"reaction_energy_with_the_by_product_in_the_gas_eV": 1.11}, "notes_on_the_results": {"doubts": ["Its saddle wasn't followed down to the reactants and the products."]}}]}}, "precursor_on_a_layer_with_one_molecule_missing": {"Ru(0001)": {"whole_molecule": {"held_by": "no bond or hydrogen bond, going by distances", "shortest_distances_Å": {"its C to an inhibitor's H": 2.7}, "height_of_its_Ru_above_the_undisturbed_layer's_highest_heavy_atom_Å": 1.3, "bader_charge_of_the_bound_molecule_e": -0.01, "binding_energy_eV": {"r²SCAN+rVV10": -0.49, "rev-vdW-DF2": -0.36, "optB88-vdW": -0.61, "spread": "0.25 eV (51%)"}, "vibrations": "estimated", "desorption": {"log10_rate_constant_per_second": {"r²SCAN+rVV10": ["at once", "at once", "at once"], "rev-vdW-DF2": ["at once", "at once", "at once"], "optB88-vdW": [11.6, 12.7, "at once"]}}}, "notes_on_the_results": {"doubts": ["The search met a form of the layer that lies 0.59 eV below the one that it was given, and its energies count from that."]}}, "SiOCH": "The cell holds one molecule, so this is the clean surface."}, "comparison": {"about": "These are calculated steps on ideal slabs, and no forecast of whether or where a film grows, even where the methods agree. A rule that we built on such steps called 22 of 50 published cases of selective deposition rightly (44%), where always saying “no selectivity” gets 25. What follows comes from the same states as the rates above. The precursor's uptake is how often an empty site gains it for at least a second. Where the bound molecule stays that long, every collision is assumed to count, less any that a calculated saddle before that state turns back. Otherwise it's the collisions times the chance of its likeliest reaction that leaves its central atom there. It has a range where a product can fall back or carry that atom off, or where the whole molecule, if it ignored its neighbours, would fill most sites but leaves within a second, as the further step that uses that state up takes a second or no time. Where r²SCAN+rVV10 has a by-product leave within that second, its calculated exit is the further step, and gives no range. By our own criterion the inhibitor stays where a lone molecule takes the layer's form within 100 s at 100 Pa, and then can't return to the gas within a second. A form that loses an H to a metal, or an acidic one to a bare metallic nitride's N or a metal's adsorbed O (whose hop to the metal is assumed), stays instead unless it's over 0.2 eV uphill in free energy, with that H adsorbed or gone as H₂ at 0.1 Pa, and always where we lack the H's energy. The layer is then taken to be complete, unless heat removes one of its molecules, or takes one over the top of a scission on a metal (other than a β hydrogen's), within a second, which may only thin it, and the precursor then has no rate. Nor has it where a form that wouldn't last crosses such a top, or loses one of two fragments other than H, sooner than it returns to the gas. Otherwise, where no form stays the surface is taken to be clean, though a few molecules may still break there, and where only another form does, whose layer wasn't calculated, the precursor has no rate. A layer is full by our own cut-off on what a further molecule gains, and a missing molecule's site is as it was before the inhibitor came. Further bonds, cross-links and reactions of a molecule's leftover ligands are left out, and only a few sorts of loss were searched. A form that has given off a by-product is assumed not to return, though on a hydroxylated oxide it might, by taking a neighbouring OH's proton.", "the_inhibitor's_fate": {"Ru(0001)": {"note": "These leave out a possible way of decomposing, which wasn't searched.", "rev-vdW-DF2": ["stays", "stays", "thins or decomposes"], "optB88-vdW": ["stays", "stays", "thins or decomposes"]}, "SiOCH": {"note": "These leave out its decomposition, which has no calculated rate.", "r²SCAN+rVV10": ["stays", "stays", "stays"], "rev-vdW-DF2": ["stays", "stays", "stays"], "optB88-vdW": ["stays", "stays", "stays"], "HSE06-D3(BJ)": ["stays", "stays", "stays"], "ωB97M-V": ["stays", "stays", "stays"]}}, "log10_of_the_precursor's_uptake_on_Ru(0001)_over_that_on_SiOCH": {"without the inhibitor": {"r²SCAN+rVV10": [11.0, 10.3, "8.9 to 11.4"], "rev-vdW-DF2": [11.2, "9.9 to 11.8", "9.0 to 12.7"], "optB88-vdW": [8.2, "7.5 to 8.8", "7.0 to 10.2"], "spread": [3.0, 3.0, 2.5]}}, "at_250_C": {"the inhibitor": "By r²SCAN+rVV10, on Ru(0001) the inhibitor stays, and on SiOCH it stays. On Ru(0001) the layer may decompose far sooner than calculated, by a scission that wasn't searched. On Ru(0001) no rate is given for the layer's loss by H₂. On SiOCH the layer that we call full hides only 27% of the face, not counting any groups of the face's own. On SiOCH no rate is given for the layer's loss by heat. The film's own surface is like Ru(0001), so in this model further doses of the inhibitor would fare on the film as they do there.", "without the inhibitor": "By r²SCAN+rVV10, on Ru(0001) the precursor binds by 4.2 eV and stays, and is assumed to be taken up at every collision, which is an upper limit, as any barrier on its way in is left out. On Ru(0001) its bound state already has a bond far longer than in the gas, and so is partly reacted. On SiOCH the precursor is taken up by reacting (O–H* + Ru(tmm)(CO)₃ → O–Ru(CO)₃(tmm·H)*), at about 10^-6 s⁻¹. On SiOCH that reaction may have an easier way than the one that is given, so the rate may be too low. Its calculated uptake is at least tenfold faster on Ru(0001) by all 3 methods."}}, "run_times": {"about": "Measured hours of all the calculations that this pair draws on, most of which other records share. A card is a GPU.", "programs": ["dft", "dft", "PET-MAD-S 1.6.0", "dft-python", "simple-dftd3 1.7"], "r²SCAN+rVV10": {"core_hours": 2226.26}, "rev-vdW-DF2": {"core_hours": 305.19}, "optB88-vdW": {"core_hours": 339.98}, "HSE06-D3(BJ)": {"core_hours": 3.37, "card_hours": 0.19}, "ωB97M-V": {"core_hours": 6.78, "card_hours": 0.4}, "searches, and other runs": {"core_hours": 1131.57, "card_hours": 0.3}}}